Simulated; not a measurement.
{"formula": "Ca2Ru3O8", "space_group": "C2/m", "property": "surface energy and band edges", "of": {"face": "(1 1 0)", "termination": "O, with O at 0.40 Å and Ca at 0.67 Å beneath it as cut"}, "method": {"name": "r²SCAN on a slab, with HSE06 for the band edges that are marked so", "program": "dft", "known_error": "Magnets with a gap are untested, and on ten faces of other crystals ionisation energies were on average 0.8 eV too low in r²SCAN and 0.4 eV off in HSE06, and up to 1.7 and 1.1 too low."}, "notes": ["The slab was started in the crystal's magnetic order, and no other was tried at the face.", "The moments are sizes, for each element's outermost atoms, however deep those lie. Each is within a sphere whose radius is about 0.4 of its atom's shortest bond, so a change in that bond at the face changes the value by that alone.", "The cut breaks 6.5 Ca–O (2.31 Å) and 6.5 Ru–O (1.96 Å) bonds per nm², for the two new faces together.", "The slab's atoms weren't shaken in DFT, so any distortion that orders the orbitals at the face may have been missed. In our tests with a U on six faces whose ions have a choice of orbitals, shaking lowered two surface energies, by 12 and 23%.", "The slab is bare and stoichiometric. A learned potential (PET-OMat) chose its cut and starting positions, from which r²SCAN relaxed it, with its middle held. A reconstruction may have been missed.", "The remaining notes are on the crystal's structure and ground state.", "r²SCAN can choose the wrong magnetic order, or give one to a crystal that really has none."], "caution": "The crystal's structure or ground state is in some doubt; see the notes after the results.", "structure": {"cell": {"a": 11.111, "b": 6.291, "c": 5.067, "beta": 110.21}, "sites": [["Ca", "4i", 0.2776, 0, 0.8402], ["Ru", "2a", 0, 0, 0], ["Ru", "4h", 0, 0.258, 0.5], ["O", "4i", 0.0982, 0, 0.4168], ["O", "4i", 0.4013, 0, 0.5588], ["O", "8j", 0.1086, 0.2183, 0.9]], "relaxed_in": "r²SCAN", "starting_structure": "a calculated one from the Alexandria database", "slab": {"atoms": 52, "thickness_A": 21.5, "surface_cell": {"a": 5.07, "b": 6.39, "gamma": 72.5}}}, "values": {"surface_energy_J_per_m2": 1.08, "ionisation_energy_eV": 4.51, "electron_affinity_eV": 4.14, "ionisation_energy_hse06_eV": 5.43, "electron_affinity_hse06_eV": 3.67, "gap_at_face_eV": 0.37, "tensile_surface_stress_averaged_over_directions_N_per_m": 0.7, "outer_atoms_move_out_from_slab_middle_A": {"O": -0.14}, "moment_within_spheres_of_topmost_atoms_μB": {"Ru": 1.04}, "their_moment_within_spheres_in_the_crystal_μB": {"Ru": 1.11}}, "ground_state": {"method": "r²SCAN", "program": "dft", "energy_above_hull_meV_per_atom": 35, "magnetic_order": "antiferromagnetic"}, "notes_on_the_results": {"notes": ["The remaining notes are on the crystal's structure and ground state.", "Without a U, the gap in r²SCAN of a compound with moments on an open d shell can be several times too narrow.", "The ground state leaves out spin–orbit coupling, which is strong on Ru, and can change or remove the moments, and with them the order and any gap."]}, "run_times": {"this_property": ["The learned potential PET-OMat, first guess at the structure, which DFT may not use (26 atoms): 11 s on 4 vCPUs (AMD EPYC).", "The learned potential PET-OMat, screening and relaxations of candidate slabs, 6 runs: from 10 s (at most 96 atoms) to 11 min (at most 200 atoms, 9 faces) on 16 vCPUs (AMD EPYC), summing to 22 min.", "r²SCAN relaxation in a fixed cell, 7 runs (spin-polarised, cell with vacuum): from 2.0 min (52 atoms, 10 k-points, 9 steps) to 41 min (156 atoms, 8 k-points, 13 steps) on 16 vCPUs, summing to 66 min.", "r²SCAN single point, 12 runs (spin-polarised): from 36 s (26 atoms, 12 k-points, cell with vacuum) to 5.3 min (156 atoms, 10 k-points, cell with vacuum) on 16 vCPUs, summing to 26 min.", "r²SCAN single point with band energies, 5 runs (spin-polarised): from 16 s (26 atoms, 24 k-points, bands at 1 k-point) to 21 min (156 atoms, 10 k-points, bands at 17 k-points, cell with vacuum) on 16 vCPUs (Intel Xeon), summing to 34 min.", "HSE06 single point with band energies (26 atoms, 24 k-points, bands at 5 k-points, spin-polarised): 2.5 min on 16 vCPUs (Intel Xeon).", "HSE06 single point, unfinished (52 atoms, 8 k-points, spin-polarised, cell with vacuum): 10 h on 16 vCPUs (Intel Xeon).", "HSE06 single point, 2 runs (spin-polarised, cell with vacuum): 74 s (26 atoms, 12 k-points) and 24 min (104 atoms, 3 k-points) on 16 vCPUs.", "Together these used 207 vCPU-hours.", "These runs were for 3 cuts of its faces together."]}}